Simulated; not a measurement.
{"formula": "V4WCr5", "space_group": "P4/mmm", "property": "orbital make-up of the electronic states", "method": {"name": "r²SCAN, with Löwdin's projections of the states", "program": "our DFT code", "known_error": "In our tests on 61 crystals, our DFT code and VASP agreed within 0.05 eV on a centre and 1 point on a share nine times in ten, but another choice of orbitals often changes a share by 10 to 60% of itself, and typically moves a centre by 0.1 eV, or by 0.3 for an early metal's d and 0.7 for a metal's p."}, "notes": ["Our DFT code projects the states on free atoms' orbitals, made orthogonal by Löwdin's method, and our own script averages over energy, so counts and shares are approximate.", "A shell's centre is the mean energy of the middle 80% of its filled states, over all its element's atoms, and its marks are the means around their 10% and 90% points. Its count includes its share of the bonds, so a formally empty shell has one too.", "Energies are from the Fermi level, and states are counted down to −17 eV. A shell may have gaps between its marks, so its centre is a mean and needn't be a level. Weight in a distant band can pull a mark far out, and the centre too.", "Densities of states are of both spins, and are converged to about 5%, except beside narrow peaks and in dips. Those at the Fermi level are averaged over about 0.1 eV, so beside a steep edge they take in its tail.", "The rest of the states lies in shells that aren't named, such as most elements' outer s, or in no orbital, as between the atoms. Most metals' empty p shells aren't projected on, so their neighbours' counts and shares take in part of that weight.", "These states are calculated without spin–orbit coupling, which would split W 5d.", "The remaining notes are on the crystal's structure and ground state.", "r²SCAN puts the magnetic metals Cr, Fe and Co too low in energy beside many of their compounds, so one that has been made can seem unstable, most of all where that element is among its competing phases.", "r²SCAN can give a metal moments that are too large, or that the real one lacks, and can choose the wrong order."], "caution": "The crystal's structure or ground state is in some doubt; see the notes after the results.", "structure": {"cell": {"a": 2.954, "c": 14.75}, "sites": [["V", "2g", 0, 0, 0.2015], ["V", "2g", 0, 0, 0.4012], ["W", "1a", 0, 0, 0], ["Cr", "1d", 0.5, 0.5, 0.5], ["Cr", "2h", 0.5, 0.5, 0.1034], ["Cr", "2h", 0.5, 0.5, 0.3008]], "relaxed_in": "r²SCAN", "starting_structure": "a calculated one from the Alexandria database"}, "values": {"filled_shells": {"V 3d": {"electrons_per_atom": 3.9, "centre_eV": -1.56, "lower_mark_eV": -3.2, "upper_mark_eV": -0.4}, "W 5d": {"electrons_per_atom": 4.9, "centre_eV": -2.82, "lower_mark_eV": -4.5, "upper_mark_eV": -0.9}, "Cr 3d": {"electrons_per_atom": 5.2, "centre_eV": -1.67, "lower_mark_eV": -3.4, "upper_mark_eV": -0.5}}, "states_at_the_fermi_level_per_eV_per_atom": 0.79, "mean_states_per_eV_per_atom_in_ranges_from_the_fermi_level": {"−1.5 to 0 eV": 1.59, "−0.3 to 0 eV": 1.07, "0 to 0.3 eV": 0.6, "0 to 1.5 eV": 0.53}, "shares_at_the_fermi_level_percent": {"Cr 3d": 41, "V 3d": 41, "W 5d": 3, "the rest": 15}, "states_at_the_fermi_level_per_eV_per_atom_of_its_element": {"V 3d": 0.81, "W 5d": 0.21, "Cr 3d": 0.65}}, "ground_state": {"method": "r²SCAN", "program": "our DFT code", "energy_above_hull_meV_per_atom": 63, "magnetic_order": "antiferromagnetic", "kind_of_order_is_decided_in_this_method": false}, "notes_on_the_results": {"notes": ["Within 1.5 eV of the Fermi level the density of states, per eV and atom and averaged over about 0.1 eV, is highest (2.08) at −0.90 eV. It stays above half of that from −2.18 to −0.12 eV, which reaches beyond those 1.5 eV. Within 1.5 eV of the Fermi level it is lowest (0.30) at +0.75 eV.", "The remaining notes are on the crystal's structure and ground state.", "The magnetic order is undecided, since the lowest states are too close to rank with confidence."]}, "run_times": {"this_property": ["Our DFT code, r²SCAN single point with density of states (20 atoms, 432 k-points, 1,452-point k-mesh for the density of states, spin-polarised): 1.9 min on 16 vCPUs (AMD EPYC)."]}}